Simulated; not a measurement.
{"formula": "In2SeS2", "space_group": "P-3m1", "property": "relaxed structure and formation energy", "method": {"name": "r²SCAN+rVV10", "program": "dft", "known_error": "On layered crystals in our tests, it missed measured formation enthalpies by 0.08 eV per atom and volumes by 1.9% on average. Its competing phases and elements may have used any of our builds. Put on one zero, their energies agreed within 0.13 meV per atom in nine of ten, but about one magnetic run in fifty ended in another state."}, "notes": ["A learned potential took the relaxation's first steps, and DFT finished it. No distortion of lower symmetry was looked for, except any that an order of spins or orbitals brings, so the crystal may be unstable against one.", "The hull is built from a list of measured and predicted phases of these elements, in the same method. Most of those were relaxed by a learned potential and then loosely by DFT, which in a few left the potential's cell as it was.", "The formation energy is relative to fcc In, trigonal Se and orthorhombic S₈."], "caution": "Some of these results are doubtful; see the notes after them.", "values": {"formation_energy_eV_per_atom": -0.705, "energy_above_hull_meV_per_atom": 35, "cohesive_energy_eV_per_atom": 3.53, "band_gap_eV": 0.65, "gap_is_direct": false, "least_direct_gap_eV": 1.11, "density_g_per_cm3": 5.24, "volume_Å3_per_atom": 23.63, "magnetic_order": "none", "dimensions_of_bonding": 2, "is_polar": false, "nearest_neighbours_Å": {"In–S": 2.53, "In–Se": 2.91}, "neighbours": {"In": "3 S at 2.53 Å and 3 Se at 2.91 Å [InS₃Se₃ octahedron, angles 83 to 99°]", "Se": "6 In at 2.91 Å", "S": "3 In at 2.53 Å"}, "shortest_distances_of_other_pairs_Å": {"In–In": 3.85}, "lowest_mixture_of_other_formulas": [{"formula": "In2S3", "space_group": "I4_1/amd", "share_of_atoms": 0.667, "formation_energy_eV_per_atom": -0.772, "structure_is_from": "the Materials Project"}, {"formula": "In2Se3", "space_group": "I4_1/amd", "share_of_atoms": 0.333, "formation_energy_eV_per_atom": -0.674, "structure_is_by_analogy": true}], "energy_above_that_mixture_meV_per_atom": 35}, "structure": {"cell": {"a": 3.854, "c": 9.186}, "sites": [["In", "2d", "1/3", "2/3", 0.2049], ["Se", "1a", 0, 0, 0], ["S", "2d", "1/3", "2/3", 0.6649]], "relaxed_in": "r²SCAN+rVV10", "before_relaxation": {"source": "a calculated one from the Alexandria database", "space_group": "C2/m", "cell": {"a": 21.543, "b": 3.937, "c": 6.667, "beta": 98.79}, "sites": [["In", "4i", 0.1214, 0, 0.4094], ["In", "4i", 0.34, 0, 0.0139], ["Se", "4i", 0.225, 0, 0.2293], ["S", "4i", 0.1063, 0, 0.7653], ["S", "4i", 0.4296, 0, 0.7805]]}}, "notes_on_the_results": {"notes": ["With a gap as narrow as this crystal's, r²SCAN+rVV10 can put the wrong valley lowest, as it does in Ge.", "The crystal's relaxation moved far from the starting structure.", "The crystal's relaxation began in space group C2/m with 10 atoms in the primitive cell, and ended within 0.03 Å of the higher symmetry of space group P-3m1.", "Through its 3 Se and 3 S, In shares edges with 9 In, and corners with 3 In (In–Se–In 180°).", "The strongest bonds, judged by their lengths, form layers, and the shortest contact between those is S–S at 3.76 Å.", "Another structure of this formula, one from Alexandria in space group I4_1md, lies 36 meV per atom above the crystal.", "No moments survive from a start with parallel spins.", "The band gap is indirect, from a point near k = (0.12, 0.12, 0) to M. The least direct gap lies at M. Here k is in the reciprocal axes of the conventional cell.", "At its size, the gap in r²SCAN+rVV10 is typically 20 to 40% too narrow, by our tests, and can be under half the real one."]}, "run_times": {"relaxation_and_ground_state": ["The learned potential PET-MAD, first guess at the structure, which DFT may not use (10 atoms): 8 s on 4 vCPUs (AMD EPYC).", "r²SCAN+rVV10 single point, 2 runs (spin-polarised): 6 s (5 atoms, 72 k-points) and 11 s (10 atoms, 36 k-points) on 4 vCPUs (AMD EPYC).", "r²SCAN+rVV10 relaxation, 3 runs (10 atoms): from 8 s (160 k-points, 2 steps) to 15 s (36 k-points, 11 steps) on 16 vCPUs (AMD EPYC), summing to 32 s.", "r²SCAN+rVV10 relaxation, 2 runs (5 atoms): 6 s (400 k-points, 2 steps) and 8 s (243 k-points, 3 steps) on 4 vCPUs (AMD EPYC).", "r²SCAN+rVV10 single point with band energies, 4 runs (5 atoms, 243 k-points): from 5 s (bands at 44 k-points) to 9 s (bands at 140 k-points) on 4 vCPUs (AMD EPYC), summing to 28 s.", "Together these used 13 vCPU-minutes."]}}